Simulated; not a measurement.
{"formula": "Mg3MoN4", "space_group": "Pmn2_1", "property": "core-level shift in X-ray photoemission", "of": {"line": "N 1s", "reference": "TiN, in space group 225"}, "method": {"name": "r²SCAN without spin–orbit coupling, with a core electron taken out of one atom in a supercell of 64 atoms, and the valence electrons relaxed (ΔSCF). Our own script subtracts the reference crystal's result", "program": "VASP 6.6.1, with our DFT code and pydefect 0.10.1 for a charged supercell's images", "known_error": "In our tests on 31 lines of mostly covalent crystals with a gap and no oxygen or halogen, it missed the measured shifts by 0.3 eV on average, usually too high, and by about 0.9 in diamond, AlN and ZnS, while in ionic oxides most shifts were about 1 eV too high."}, "notes": ["The hole leaves the supercell charged. The screening part includes a correction of +0.46 eV for its periodic images, with the electrons' permittivity of 4.7 to 5.0 that our DFT code gives in r²SCAN.", "Counted from the valence band's top, as the known error's measurements of such crystals are too, a shift tells as much of that top as of the atom's charge. Counted from the Fermi level, as most spectra are, the line would lie higher by up to that top's real distance from the conduction band. The top is r²SCAN's, whose error differs between kinds of state, so a small shift between two crystals with unlike tops may be the functional's.", "The sites of N are numbered as the structure lists them, and a value without a site is the mean over its atoms.", "A positive shift is a higher binding energy than the reference's. The initial-state part is from the level's depth in the ground state, and the screening part is positive where the hole is screened less well than in the reference. Satellites, vibrations and surfaces are left out.", "The level's depth is from the crystal's own cell, and the screening part from two runs of the supercell with the same settings, with the hole and without. There the hole's atom is a species of its own, and the others may have softer PAW files.", "The reference was calculated at its measured structure.", "The remaining notes are on the crystal's structure and ground state.", "The gap in r²SCAN is typically 20 to 30% too narrow, by our tests."], "caution": "The crystal's structure or ground state is in some doubt; see the notes after the results.", "values": {"binding_energy_from_the_valence_band_top_eV": 394.57, "binding_energy_shift_eV": -2.6, "initial_state_part_eV": -3.41, "screening_part_eV": 0.81, "binding_energy_from_the_valence_band_top_by_site_eV": {"N1": 394.57, "N2": 394.58, "N3": 394.57}, "binding_energy_shift_by_site_eV": {"N1": -2.6, "N2": -2.59, "N3": -2.6}, "initial_state_part_by_site_eV": {"N1": -3.4, "N2": -3.44, "N3": -3.39}, "screening_part_by_site_eV": {"N1": 0.8, "N2": 0.86, "N3": 0.79}, "counted_from": "the valence band's top", "reference_counted_from": "the Fermi level"}, "structure": {"cell": {"a": 6.726, "b": 5.816, "c": 5.229}, "sites": [["Mg", "2a", 0, 0.1612, 0], ["Mg", "4b", 0.2476, 0.3309, 0.4993], ["Mo", "2a", 0, 0.8293, 0.4906], ["N", "2a", 0, 0.1351, 0.5969], ["N", "2a", 0, 0.8266, 0.1381], ["N", "4b", 0.2305, 0.6774, 0.5976]], "relaxed_in": "r²SCAN", "starting_structure": "a calculated one from the Materials Project"}, "ground_state": {"method": "r²SCAN", "program": "our DFT code", "energy_above_hull_meV_per_atom": 0, "magnetic_order": "none"}, "notes_on_the_results": {"notes": ["The remaining notes are on the crystal's structure and ground state.", "Learned potentials relaxed some other structures of this formula and put them higher, and DFT didn't calculate them, so one may still be lower."]}, "run_times": {"this_property": ["Our DFT code, r²SCAN DFPT permittivity and Born charges with their ground state (16 atoms, 48 k-points, further k-points of its own for the field's response): 12 s on 16 vCPUs (AMD EPYC).", "pydefect, image-charge correction: 2 s on 4 vCPUs (Intel Xeon).", "Its runs, timed or not, include those on its reference."]}}